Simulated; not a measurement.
{"formula": "Zr6InGa", "space_group": "Pm-3", "property": "electric field gradients and quadrupole couplings", "method": {"name": "r²SCAN", "program": "dft", "known_error": "In our tests on 74 crystals, 83 quadrupole couplings of various elements lay typically 10% from the measured ones, and within 25% four times in five, though small ones can be far off."}, "notes": ["The gradients are for atoms at rest. Vzz is the tensor's principal value of largest size. A coupling is the size of eQVzz/h, for the isotope's tabulated quadrupole moment Q (Stone, IAEA, INDC(NDS)-0833, 2021).", "Spin–orbit coupling is left out, which can move the gradients at and beside In. In our tests it moved some heavy elements' by next to nothing, and Bi's in Bi₂Se₃ by over half."], "caution": "The crystal's structure or ground state is in some doubt; see the notes after the results.", "structure": {"cell": {"a": 5.575}, "sites": [["Zr", "6f", 0.253, 0, 0.5], ["In", "1a", 0, 0, 0], ["Ga", "1b", 0.5, 0.5, 0.5]], "relaxed_in": "r²SCAN", "starting_structure": "a calculated one from the Alexandria database"}, "values": {"sites": {"Zr": {"Vzz_1e21_V_per_m2": 10.5, "asymmetry": 0.11, "Vzz_axis": "along ⟨100⟩ (towards a neighbouring Zr)", "isotope": "91Zr", "quadrupole_coupling_size_MHz": 44.8, "highest_NQR_line_MHz": 13.4}, "In": {"Vzz_1e21_V_per_m2": 0.0}, "Ga": {"Vzz_1e21_V_per_m2": 0.0}}}, "ground_state": {"method": "r²SCAN", "program": "dft", "energy_above_hull_meV_per_atom": 52, "magnetic_order": "none"}, "notes_on_the_results": {"notes": ["Among the atoms of Zr, Vzz lies along 3 different directions.", "The remaining notes are on the crystal's structure and ground state.", "Another structure of this formula, one from Alexandria in space group P4/mmm, lies 26 meV per atom below the crystal."]}, "run_times": {"this_property": ["r²SCAN single point with electric field gradients (8 atoms, 2,662 k-points): 12 s on 16 vCPUs (Intel Xeon).", "r²SCAN single point with electric field gradients (8 atoms, 1,024 k-points): 17 s on 4 vCPUs (AMD EPYC).", "Together these used 4.3 vCPU-minutes."]}}